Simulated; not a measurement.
{"formula": "Y8Sn5P", "space_group": "I-4", "property": "magnetic moments under pressure", "method": {"name": "r²SCAN, from cells of slightly less and more volume with the shape and atoms relaxed, at 0 K", "program": "dft", "known_error": "In our tests of r²SCAN on three strongly magnetic metals, the net moment's fall with pressure was within 12% of the measured one in two of them, but three times too small in YFe₂, and in 29 crystals whose d ln m/d ln V was 1 or more, another meta-GGA found no magnetic order in half, and typically differed by a factor of two in the rest."}, "notes": ["The values leave out spin–orbit coupling."], "caution": "The crystal's structure or ground state is in some doubt; see the notes after the results.", "structure": {"cell": {"a": 9.123, "c": 9.291}, "sites": [["Y", "8g", 0.0726, 0.3213, 0.9461], ["Y", "8g", 0.0667, 0.1958, 0.3011], ["Sn", "2a", 0, 0, 0], ["Sn", "8g", 0.1218, 0.249, 0.625], ["P", "2c", 0, 0.5, 0.25]], "relaxed_in": "r²SCAN", "starting_structure": "a guess, made by putting other elements into a known structure and scaling its cell"}, "values": {"log_moment_slope_with_log_volume": 2.15, "hydrostatic_bulk_modulus_GPa": 64.3}, "ground_state": {"method": "r²SCAN", "program": "dft", "energy_above_hull_meV_per_atom": 77, "magnetic_order": "ferromagnetic", "kind_of_order_is_decided_in_this_method": false}, "notes_on_the_results": {"notes": ["With 2% less and more volume (steps of 0.02 in ln V), and the shape and atoms relaxed, in the same magnetic order, the pressure changes by +1.34 and −1.23 GPa, which is a bulk modulus of 64.3 GPa. Each 1% of volume changes a by 0.31% and c by 0.38%.", "The integral of the spin density's size, which is 0.08 μB per atom, changes by −4.59% when squeezed and by +4.02% when stretched, so d ln m/d ln V is 2.15. The net moment changes by −0.033 and +0.028 μB per formula unit.", "The remaining notes are on the crystal's structure and ground state.", "The magnetic order is undecided, since no order with opposed spins was tried. DFT often gives a metal weak moments that the real one lacks, so this one's may not be real."]}, "run_times": {"this_property": ["r²SCAN relaxation in a fixed cell, 5 runs (14 atoms, 256 k-points, spin-polarised): from 1.7 min (3 steps) to 3.6 min (4 steps) on 16 vCPUs (Intel Xeon), summing to 13 min."]}}